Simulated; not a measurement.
{"property": "energy of a planar fault", "host": "BN", "host_structure": "zinc-blende", "fault": "coherent twin boundary on (1 1 1)", "condition": "−3% of normal strain", "series": ["The coherent twin boundary on (1 1 1) in zinc-blende BN, by normal strain"], "definition": "The energy is the excess over the perfect crystal, for each unit of the fault's area. The twin is a rotated one, which keeps the crystal's polarity. The strain lies along the normal, with the plane's lattice held. Every functional's energy is at r²SCAN's constant normal stress, and counts the work done against that, which is most of the strain's effect, so their agreement on it says little.", "method": "r²SCAN, with plane waves and PAW, in a periodic cell of 68 atoms with no vacuum, and two boundaries in its 69 Å. The stacking defines the structure, so none was searched for. The atoms and the cell relaxed along the normal, keeping the threefold symmetry. The plane waves faded out smoothly about a cutoff of 510 eV, with Gaussian smearing of 0.01 eV, and energies are taken to zero width. It was relaxed on 11×11×1 k-points, and its energy is on 18×18×1. The DFT code's search for lower electronic states ran on each final structure, and included magnetic ones. HSE06, PBEsol and LDA repeated it as single points on r²SCAN's structures, at 480, 480 and 480 eV. The structures were scaled by 0.999 for PBEsol and 0.992 for LDA, which brings the pure host to that functional's own volume. HSE06 took the coarser mesh, and its energies add r²SCAN's change from that to the finer one. TASK gave band edges alone. There is no spin–orbit coupling, and no vibration or temperature. Neighbours are listed out to 1.91 Å, or to 1.22 times the nearest one's distance if that is more.", "known_errors": "Against measured intrinsic, I2 and single Shockley faults in 20 semiconductors, the median error was 10% (6 mJ/m²) in r²SCAN, 11% in HSE06, 18% in PBEsol and 29% in LDA. r²SCAN missed by a factor of 1.7 to 4.6 in ZnO, where it was low, and in GaN, InN, BeO, ZnS and ZnSe, where it was high. Other stackings' energies weren't checked. Cells half as long again moved 14 faults' energies by 1.2 mJ/m² (0.5%) on average, and at most by 9 (2.5%). The effect of strain or of carriers hasn't been checked against measurements.", "fault_energy_mJ_per_m2": {"r2SCAN": 160, "HSE06": 159, "PBEsol": 143, "LDA": 151}, "agreement": "The methods agree on the sign. They span 17, or 11% of their mean size.", "band_edges": {"about": "These are one-electron levels of the repeated cell, with no exciton. Each shift is from the perfect crystal's edge, aligned by the atoms' potentials midway between faults, and a narrowing over the gap means that the bands overlap. r²SCAN looked for the edges at the crystal's valleys and along lines of the plane's zone, and the other functionals took its best k-points, which are in the cell's first two reciprocal vectors. A share is a level's within 4 Å of a fault's middle, where 24% of the atoms lie. A level that the fault binds weakly or repels depends on the faults' spacing, and on the field that their steps of potential leave between them. A shift away from the gap comes from the repetition, and a lone fault has none. Against 12 measured falls of an exciton's energy at stacking faults, HSE06's narrowing had a median error of 23% (0.03 eV). It was within 15% for six of seven faults in 4H-SiC and 78% too large for the (4,1) fault, and 31 to 52% too small in GaN, ZnO and GaAs. Other boundaries' levels weren't checked. Cells half as long again moved five narrowings by 0.02 eV (14%) on average, and more than doubled 3C-SiC's, which is polar.", "HSE06": {"perfect_gap_eV": 5.7, "narrowing_eV": -0.068, "last_filled_level": {"shift_eV": -0.008, "share_near_a_fault": 0.22, "k_in_the_plane": [0.0, 0.0]}, "first_empty_level": {"shift_eV": 0.06, "share_near_a_fault": 0.06, "k_in_the_plane": [0.5, 0.0]}}, "r2SCAN": {"perfect_gap_eV": 4.887, "narrowing_eV": -0.067, "last_filled_level": {"shift_eV": -0.008, "share_near_a_fault": 0.22, "k_in_the_plane": [0.0, 0.0]}, "first_empty_level": {"shift_eV": 0.058, "share_near_a_fault": 0.06, "k_in_the_plane": [0.5, 0.0]}}, "TASK": {"perfect_gap_eV": 5.297, "narrowing_eV": -0.069, "last_filled_level": {"shift_eV": -0.007, "share_near_a_fault": 0.22, "k_in_the_plane": [0.0, 0.0]}, "first_empty_level": {"shift_eV": 0.061, "share_near_a_fault": 0.06, "k_in_the_plane": [0.5, 0.0]}}, "agreement_on_the_narrowing": "The methods agree on the sign. They span 0.002, or 3% of their mean size."}, "rise_in_an_electron's_potential_energy_across_the_fault_towards_the_cation_face_eV": {"r2SCAN": 0.042, "HSE06": 0.044, "PBEsol": 0.043, "LDA": 0.04}, "at_the_fault_r2SCAN": {"energy_for_each_cell_of_the_plane_meV": 56.3, "area_of_that_cell_ang2": 5.64, "on_the_coarser_mesh_mJ_per_m2": 160, "expansion_along_the_normal_ang": 0.021, "layers_by_cubic_or_hexagonal_stacking": "cccccccchcccccccccccccccchcccccccc", "nearest_inequivalent_atoms": [{"element": "B", "height_ang": -4.82, "stacking": "cubic", "neighbours_ang": "1 N at 1.521, 3 N at 1.556", "bader_charge_e": 2.27}, {"element": "N", "height_ang": -3.29, "stacking": "cubic", "neighbours_ang": "1 B at 1.521, 3 B at 1.556", "bader_charge_e": -2.27}, {"element": "B", "height_ang": -2.79, "stacking": "cubic", "neighbours_ang": "1 N at 1.520, 3 N at 1.556", "bader_charge_e": 2.27}, {"element": "N", "height_ang": -1.27, "stacking": "cubic", "neighbours_ang": "1 B at 1.520, 3 B at 1.558", "bader_charge_e": -2.28}, {"element": "B", "height_ang": -0.77, "stacking": "hexagonal", "neighbours_ang": "1 N at 1.533, 3 N at 1.558", "bader_charge_e": 2.27}, {"element": "N", "height_ang": 0.77, "stacking": "hexagonal", "neighbours_ang": "1 B at 1.533, 3 B at 1.558", "bader_charge_e": -2.27}, {"element": "B", "height_ang": 1.27, "stacking": "cubic", "neighbours_ang": "1 N at 1.520, 3 N at 1.558", "bader_charge_e": 2.28}, {"element": "N", "height_ang": 2.79, "stacking": "cubic", "neighbours_ang": "1 B at 1.520, 3 B at 1.557", "bader_charge_e": -2.28}, {"element": "B", "height_ang": 3.29, "stacking": "cubic", "neighbours_ang": "1 N at 1.521, 3 N at 1.557", "bader_charge_e": 2.27}, {"element": "N", "height_ang": 4.81, "stacking": "cubic", "neighbours_ang": "1 B at 1.521, 3 B at 1.556", "bader_charge_e": -2.27}]}, "perfect_crystal_r2SCAN": {"space_group": "F-43m (216)", "unstrained_cell_to_which_the_indices_refer": {"a_ang": 3.61, "b_ang": 3.61, "c_ang": 3.61, "alpha": 90.0, "beta": 90.0, "gamma": 90.0}, "bulk_modulus_at_fixed_shape_and_sites_GPa": 391, "unstrained_gap_eV": 5.0, "stress_xx_yy_zz_GPa_tension_positive": [-2.7, -2.7, -33.5], "atoms": [{"element": "N", "neighbours_ang": "1 B at 1.521, 3 B at 1.556", "bader_charge_e": -2.27}, {"element": "B", "neighbours_ang": "1 N at 1.521, 3 N at 1.556", "bader_charge_e": 2.27}]}, "structure_r2SCAN": {"space_group": "P6_3mc (186)", "cell_ang": [[2.552, 0.0, 0.0], [1.276, 2.21, 0.0], [0.0, 0.0, 68.774]], "atoms_ang": ["B 0.000 0.000 -0.021", "N 0.000 0.000 1.500", "B 2.552 1.474 2.000", "N 2.552 1.474 3.521", "B 1.276 0.737 4.022", "N 1.276 0.737 5.543", "B 0.000 0.000 6.043", "N 0.000 0.000 7.564", "B 2.552 1.474 8.065", "N 2.552 1.474 9.586", "B 1.276 0.737 10.087", "N 1.276 0.737 11.607", "B 0.000 0.000 12.108", "N 0.000 0.000 13.629", "B 2.552 1.474 14.130", "N 2.552 1.474 15.650", "B 1.276 0.737 16.157", "N 1.276 0.737 17.690", "B 2.552 1.474 18.194", "N 2.552 1.474 19.714", "B 0.000 0.000 20.215", "N 0.000 0.000 21.736", "B 1.276 0.737 22.237", "N 1.276 0.737 23.757", "B 2.552 1.474 24.258", "N 2.552 1.474 25.779", "B 0.000 0.000 26.280", "N 0.000 0.000 27.801", "B 1.276 0.737 28.301", "N 1.276 0.737 29.822", "B 2.552 1.474 30.323", "N 2.552 1.474 31.844", "B 0.000 0.000 32.344", "N 0.000 0.000 33.865", "B 1.276 0.737 34.366", "N 1.276 0.737 35.887", "B 2.552 1.474 36.387", "N 2.552 1.474 37.908", "B 0.000 0.000 38.409", "N 0.000 0.000 39.930", "B 1.276 0.737 40.430", "N 1.276 0.737 41.951", "B 2.552 1.474 42.452", "N 2.552 1.474 43.973", "B 0.000 0.000 44.474", "N 0.000 0.000 45.994", "B 1.276 0.737 46.495", "N 1.276 0.737 48.016", "B 2.552 1.474 48.517", "N 2.552 1.474 50.037", "B 0.000 0.000 50.544", "N 0.000 0.000 52.077", "B 2.552 1.474 52.581", "N 2.552 1.474 54.101", "B 1.276 0.737 54.602", "N 1.276 0.737 56.123", "B 0.000 0.000 56.624", "N 0.000 0.000 58.144", "B 2.552 1.474 58.645", "N 2.552 1.474 60.166", "B 1.276 0.737 60.667", "N 1.276 0.737 62.188", "B 0.000 0.000 62.688", "N 0.000 0.000 64.209", "B 2.552 1.474 64.710", "N 2.552 1.474 66.231", "B 1.276 0.737 66.731", "N 1.276 0.737 68.252"]}, "run_times": ["r²SCAN relaxation of the perfect crystal, in the DFT code (2 atoms): 6 s on 8 vCPUs (AMD EPYC).", "r²SCAN relaxation of a fault, with single points of it and of the perfect crystal, in the DFT code (68 atoms): 631 s on 16 vCPUs (AMD EPYC 9755).", "HSE06 single points on r²SCAN's structures, in the DFT code (68 atoms): 887 s on 16 vCPUs (AMD EPYC).", "PBEsol search for the perfect crystal's volume, in the DFT code (2 atoms): 4 s on 8 vCPUs (AMD EPYC).", "PBEsol single points on r²SCAN's structures, in the DFT code (68 atoms): 478 s on 16 vCPUs (Intel Xeon).", "LDA search for the perfect crystal's volume, in the DFT code (2 atoms): 3 s on 8 vCPUs (AMD EPYC).", "LDA single points on r²SCAN's structures, in the DFT code (68 atoms): 349 s on 16 vCPUs (AMD EPYC 9755).", "TASK single points on r²SCAN's structures, in the DFT code (68 atoms): 394 s on 16 vCPUs (Intel Xeon)."]}